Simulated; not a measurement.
{"formula": "LaSc(AsO4)2", "space_group": "P-3m1", "property": "electronic permittivity and Born charges", "method": {"name": "HSE06 perturbation theory, with the ions held, on the structure from r²SCAN", "program": "dft", "known_error": "In our tests of HSE06 on 19 crystals without moments, the electronic permittivity was typically 2% from the measured one, and at worst 35% too low."}, "notes": ["The indices and the reflectance, at normal incidence, hold well below the gap and above the vibrations, and the polarisability is by Clausius and Mossotti's relation. A single permittivity is a mean over directions, and the single index and the reflectance follow from the mean electronic permittivity. The principal indices are listed lowest first, and the birefringence is their spread.", "Tensors have x along a and y in the plane of a and b, and a Born tensor is that of the atom at its site's listed position, with a row for each direction of the field. An element's sites are numbered in the structure's order.", "The remaining notes are on the crystal's structure and ground state.", "The gap in r²SCAN is typically 20 to 30% too narrow, by our tests."], "caution": "Some of these results are doubtful; see the notes after them.", "values": {"electronic_permittivity": 3.15, "refractive_index": 1.78, "principal_refractive_indices": [1.762, 1.782, 1.782], "birefringence": 0.02, "reflectance_below_the_gap": 0.078, "electronic_polarisability_Å3_per_formula_unit": 17.5, "electronic_permittivity_tensor": [[3.18, 0, 0], [0, 3.18, 0], [0, 0, 3.1]], "born_charges_e": [{"site": "La", "mean": 4.08, "tensor": [[4.02, 0, 0], [0, 4.02, 0], [0, 0, 4.19]]}, {"site": "Sc", "mean": 4.4, "tensor": [[3.9, 0, 0], [0, 3.9, 0], [0, 0, 5.4]]}, {"site": "As", "mean": 3.67, "tensor": [[4.06, 0, 0], [0, 4.06, 0], [0, 0, 2.89]]}, {"site": "O1", "mean": -1.62, "tensor": [[-1.66, 0, 0], [0, -1.66, 0], [0, 0, -1.53]]}, {"site": "O2", "mean": -2.1, "tensor": [[-2.64, 0.91, 0.58], [0.91, -1.6, -0.33], [0.46, -0.27, -2.05]]}]}, "structure": {"cell": {"a": 5.409, "c": 6.937}, "sites": [["La", "1a", 0, 0, 0], ["Sc", "1b", 0, 0, 0.5], ["As", "2d", "1/3", "2/3", 0.2207], ["O", "2d", "1/3", "2/3", 0.9804], ["O", "6i", 0.1632, 0.8368, 0.298]], "relaxed_in": "r²SCAN", "starting_structure": "a calculated one from the Alexandria database"}, "ground_state": {"method": "r²SCAN", "program": "dft", "energy_above_hull_meV_per_atom": 85, "magnetic_order": "none"}, "notes_on_the_results": {"notes": ["The structure's stability wasn't tested in HSE06. In r²SCAN a vibration at Γ is imaginary, at 97i cm⁻¹."]}, "run_times": {"this_property": ["HSE06 single point (12 atoms, 18 k-points): 14 s on 16 vCPUs (Intel Xeon).", "HSE06 DFPT permittivity and Born charges with their ground state (12 atoms, 18 k-points, further k-points of its own for the field's response): 38 s on 16 vCPUs (Intel Xeon).", "Together these used 14 vCPU-minutes."]}}